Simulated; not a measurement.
{"material": "amorphous Ta₀.₉Hf₀.₁O₂.₄₅ on GaN", "family": "amorphous insulators on GaN and silicon carbide", "design": {"channel": "GaN", "host": "Ta", "guest": "Hf", "share": 0.1, "nitrogen": 0}, "what": "one cell of amorphous Ta₀.₉Hf₀.₁O₂.₄₅", "formula": "Hf3Ta26O71", "method": "Quenched from the melt with the learned potential PET-MAD, which also gave the vibrations, and relaxed with its cell in r²SCAN (our DFT code). The gap with vibrations is from one snapshot, so its difference from the gap at rest is noisy. A gap is at Γ. It passes over one filled level for every 20 anions, and up to as many empty ones that are spread over fewer than ten atoms. The optical permittivity is from r²SCAN in VASP.", "check_against_measurements": {"summary": "Barriers for holes were compared with 18 photoemission values from three groups, mostly of simple oxides on GaN. A change of insulator within one group's values was 0.63 eV off, against 1.03 eV for predicting no change, but among the metal oxides alone it was hardly better than predicting no change. Barriers for electrons failed the same check (1.6 eV off, no better than no change), and oxynitrides, the interface's own dipole and the other properties are unchecked.", "properties": {"barrier for holes": {"bar": "missed, with an error in a change of 0.63 eV, where 0.5 was allowed and predicting no change gives 1.03", "least_change_taken_as_resolved": "0.65 eV"}}, "failed": {"barrier for electrons": "an error in a change of 1.63 eV, against a bar of 0.50 and 1.60 for predicting no change"}}, "known_limit": "Against 12 measured cases on GaN and SiC, ten of this method's conduction edges were within about 0.8 eV, as often high as low. MgO's was about 3 eV too low, and that of an oxide of Al and Ti 1.5 eV too high. So a change in the barrier for electrons between insulators was no better than predicting none.", "caveats": ["By our own rule, a cell is partly crystallised if its cations' strongest Bragg peak is over half a perfect crystal's. Glassy ones have 0.15 to 0.4 of it, and some lie between.", "The hybrid's gaps of these glasses can miss those of real films by about 2 eV either way. Silica's is 9.9 eV against a measured 8.9 (Afanas'ev and Stesmans, 2000), and MgO's barriers on GaN are 2.3 eV for holes and 0.1 for electrons, against a measured 1.2 and 2.8 (Supardan and colleagues, 2019)."], "quench_ps": 13.8, "partly_crystallised": false, "density_g_cm3": 7.277, "optical_permittivity_zz": 4.019, "gap_ev": {"r2scan": 3.802, "hse06": 4.866, "dielectric_dependent_pbe0": 5.622, "dielectric_dependent_pbe0_with_vibrations": 5.405}, "cations": {"Hf": {"anions_around": 6.333, "median_bond_angstrom": 2.107}, "Ta": {"anions_around": 5.577, "median_bond_angstrom": 1.947}}, "largest_force_left_ev_angstrom": 0.044, "structure_from_learned_potential": {"lattice_angstrom": [[11.351, 0.0, 0.0], [0.0, 11.351, 0.0], [0.0, 0.0, 11.351]], "sites_fractional": [["Hf", 0.9155, 0.8197, 0.9251], ["Ta", 0.7503, 0.969, 0.1619], ["Hf", 0.9526, 0.1294, 0.9599], ["Ta", 0.008, 0.3642, 0.7343], ["Ta", 0.3247, 0.8421, 0.6279], ["O", 0.6004, 0.992, 0.8088], ["O", 0.7949, 0.775, 0.4528], ["Ta", 0.5557, 0.4982, 0.3317], ["O", 0.7321, 0.9753, 0.5512], ["O", 0.4656, 0.172, 0.4571], ["O", 0.2588, 0.9312, 0.0195], ["O", 0.0311, 0.9702, 0.8971], ["O", 0.1775, 0.3464, 0.7442], ["Ta", 0.1957, 0.0011, 0.8646], ["O", 0.2982, 0.372, 0.1197], ["O", 0.4107, 0.8414, 0.1654], ["O", 0.776, 0.7149, 0.9634], ["O", 0.454, 0.8274, 0.9236], ["O", 0.232, 0.8702, 0.7743], ["O", 0.1238, 0.9527, 0.2033], ["O", 0.1394, 0.5553, 0.139], ["O", 0.9035, 0.6163, 0.2879], ["Ta", 0.1786, 0.5539, 0.5451], ["O", 0.0111, 0.2396, 0.6083], ["Ta", 0.8838, 0.9188, 0.4541], ["O", 0.5665, 0.708, 0.3284], ["Ta", 0.7349, 0.2975, 0.863], ["Ta", 0.6819, 0.5908, 0.0154], ["O", 0.7216, 0.1385, 0.1832], ["O", 0.6812, 0.5798, 0.1789], ["O", 0.4097, 0.7354, 0.7164], ["O", 0.166, 0.1437, 0.9734], ["O", 0.0416, 0.4931, 0.6074], ["O", 0.2085, 0.7066, 0.5906], ["O", 0.826, 0.8762, 0.7804], ["Ta", 0.7637, 0.2709, 0.2656], ["Ta", 0.2555, 0.4694, 0.2452], ["O", 0.2113, 0.1837, 0.2029], ["O", 0.417, 0.9918, 0.6501], ["O", 0.8297, 0.3609, 0.7426], ["Ta", 0.9726, 0.5033, 0.1908], ["O", 0.2495, 0.7022, 0.9986], ["O", 0.0862, 0.0826, 0.3907], ["O", 0.6187, 0.3643, 0.258], ["O", 0.4171, 0.1112, 0.0913], ["Ta", 0.2943, 0.2123, 0.0577], ["Ta", 0.74, 0.0028, 0.7253], ["Ta", 0.7471, 0.6827, 0.3241], ["O", 0.9586, 0.0054, 0.578], ["O", 0.1688, 0.0928, 0.7286], ["Ta", 0.443, 0.942, 0.0327], ["O", 0.0375, 0.7701, 0.0673], ["O", 0.8355, 0.9951, 0.3183], ["Ta", 0.363, 0.2997, 0.5021], ["O", 0.9802, 0.1536, 0.1336], ["O", 0.7, 0.445, 0.9386], ["O", 0.5782, 0.9629, 0.3607], ["O", 0.8515, 0.9669, 0.0336], ["O", 0.3547, 0.298, 0.9174], ["Ta", 0.331, 0.392, 0.7865], ["Ta", 0.1732, 0.919, 0.3613], ["O", 0.9087, 0.2446, 0.3434], ["O", 0.9456, 0.5541, 0.0396], ["O", 0.604, 0.9552, 0.0861], ["O", 0.8168, 0.1231, 0.8028], ["O", 0.6986, 0.5443, 0.4081], ["Ta", 0.4789, 0.1125, 0.7552], ["O", 0.232, 0.2035, 0.5231], ["Ta", 0.0997, 0.5986, 0.9492], ["O", 0.1708, 0.5488, 0.3829], ["O", 0.615, 0.1314, 0.6376], ["O", 0.3753, 0.0547, 0.8763], ["O", 0.8091, 0.2355, 0.9922], ["O", 0.2453, 0.5347, 0.868], ["O", 0.7546, 0.8095, 0.2087], ["O", 0.7016, 0.2075, 0.4162], ["O", 0.0789, 0.3726, 0.2496], ["O", 0.4037, 0.5429, 0.2591], ["O", 0.8474, 0.3945, 0.1833], ["Ta", 0.0579, 0.1995, 0.2658], ["Ta", 0.4601, 0.8493, 0.333], ["Hf", 0.3908, 0.6588, 0.8756], ["O", 0.0341, 0.7132, 0.8522], ["O", 0.5868, 0.2258, 0.8412], ["O", 0.2174, 0.7694, 0.2822], ["O", 0.3342, 0.965, 0.342], ["O", 0.0043, 0.2501, 0.8553], ["O", 0.1983, 0.9471, 0.5363], ["O", 0.0215, 0.8434, 0.4097], ["Ta", 0.6097, 0.0926, 0.4752], ["Ta", 0.1011, 0.1067, 0.5763], ["O", 0.4066, 0.2592, 0.6819], ["Ta", 0.1863, 0.8118, 0.1218], ["O", 0.0296, 0.4839, 0.8524], ["O", 0.3029, 0.4499, 0.5894], ["O", 0.4031, 0.799, 0.4796], ["O", 0.4483, 0.5082, 0.7929], ["O", 0.494, 0.4188, 0.4564], ["O", 0.5284, 0.6218, 0.9856], ["O", 0.2945, 0.3508, 0.3593]]}, "structure_after_r2scan": {"lattice_angstrom": [[11.172, 0.064, -0.233], [0.064, 11.341, -0.035], [-0.233, -0.035, 11.489]], "sites_fractional": [["Hf", 0.9192, 0.8225, 0.9203], ["Ta", 0.7591, 0.9738, 0.1572], ["Hf", 0.9603, 0.1306, 0.9589], ["Ta", 0.001, 0.3661, 0.7337], ["Ta", 0.3226, 0.8355, 0.628], ["O", 0.6055, 0.989, 0.8059], ["O", 0.7979, 0.7759, 0.4481], ["Ta", 0.5503, 0.5006, 0.349], ["O", 0.7368, 0.9786, 0.5459], ["O", 0.4613, 0.1751, 0.4592], ["O", 0.2568, 0.93, 0.0151], ["O", 0.0319, 0.9721, 0.8891], ["O", 0.1742, 0.3476, 0.7425], ["Ta", 0.1979, 0.0001, 0.8596], ["O", 0.2971, 0.3733, 0.1264], ["O", 0.4094, 0.8495, 0.1629], ["O", 0.7765, 0.7255, 0.9535], ["O", 0.4542, 0.8233, 0.9276], ["O", 0.229, 0.8689, 0.7715], ["O", 0.1254, 0.9467, 0.2022], ["O", 0.1316, 0.5527, 0.1364], ["O", 0.9074, 0.6179, 0.2914], ["Ta", 0.1663, 0.554, 0.5434], ["O", 0.0052, 0.2388, 0.6092], ["Ta", 0.8876, 0.9169, 0.4501], ["O", 0.5627, 0.703, 0.3273], ["Ta", 0.7378, 0.2956, 0.8591], ["Ta", 0.7021, 0.592, 0.0089], ["O", 0.7202, 0.1432, 0.1816], ["O", 0.6996, 0.5904, 0.17], ["O", 0.4093, 0.7307, 0.721], ["O", 0.1636, 0.1421, 0.9771], ["O", 0.0323, 0.4946, 0.6105], ["O", 0.2027, 0.7065, 0.5875], ["O", 0.8319, 0.8732, 0.7706], ["Ta", 0.7576, 0.2738, 0.2696], ["Ta", 0.2492, 0.4691, 0.2497], ["O", 0.2115, 0.183, 0.2071], ["O", 0.413, 0.9862, 0.654], ["O", 0.8231, 0.3599, 0.7354], ["Ta", 0.9631, 0.5049, 0.1884], ["O", 0.2577, 0.696, 0.0056], ["O", 0.0853, 0.0803, 0.3892], ["O", 0.6093, 0.3716, 0.2654], ["O", 0.4168, 0.1109, 0.0968], ["Ta", 0.2924, 0.2134, 0.0654], ["Ta", 0.7429, 0.0013, 0.7193], ["Ta", 0.746, 0.6831, 0.3174], ["O", 0.9644, 0.0018, 0.5757], ["O", 0.1728, 0.0961, 0.7271], ["Ta", 0.4457, 0.9443, 0.0288], ["O", 0.0474, 0.7672, 0.0628], ["O", 0.841, 0.9992, 0.3168], ["Ta", 0.3613, 0.3024, 0.5087], ["O", 0.9799, 0.1502, 0.1357], ["O", 0.7093, 0.4441, 0.9315], ["O", 0.5707, 0.958, 0.3649], ["O", 0.8593, 0.9658, 0.0321], ["O", 0.3507, 0.2956, 0.925], ["Ta", 0.3292, 0.3873, 0.7936], ["Ta", 0.1743, 0.9199, 0.3623], ["O", 0.9087, 0.2479, 0.3446], ["O", 0.9273, 0.5597, 0.0397], ["O", 0.6096, 0.9613, 0.0775], ["O", 0.8195, 0.1209, 0.7991], ["O", 0.7046, 0.5459, 0.4064], ["Ta", 0.4807, 0.1064, 0.7547], ["O", 0.2259, 0.2102, 0.5213], ["Ta", 0.1001, 0.5968, 0.9528], ["O", 0.1583, 0.5471, 0.382], ["O", 0.6097, 0.1249, 0.6355], ["O", 0.3799, 0.0507, 0.8784], ["O", 0.8131, 0.2322, 0.9895], ["O", 0.2456, 0.5329, 0.8724], ["O", 0.7506, 0.8181, 0.2111], ["O", 0.6987, 0.2043, 0.4149], ["O", 0.0751, 0.373, 0.2444], ["O", 0.3965, 0.546, 0.27], ["O", 0.8389, 0.3933, 0.1842], ["Ta", 0.0573, 0.201, 0.267], ["Ta", 0.4486, 0.8455, 0.3347], ["Hf", 0.3954, 0.6536, 0.8783], ["O", 0.035, 0.7095, 0.8517], ["O", 0.5873, 0.2241, 0.8394], ["O", 0.2408, 0.7728, 0.2856], ["O", 0.3352, 0.9732, 0.3477], ["O", 0.0026, 0.2515, 0.8526], ["O", 0.2006, 0.9472, 0.5353], ["O", 0.0262, 0.8392, 0.4039], ["Ta", 0.6073, 0.0899, 0.472], ["Ta", 0.1008, 0.1099, 0.5753], ["O", 0.4029, 0.258, 0.6853], ["Ta", 0.1999, 0.8123, 0.1218], ["O", 0.025, 0.4802, 0.8596], ["O", 0.2939, 0.4525, 0.5896], ["O", 0.4025, 0.7976, 0.4834], ["O", 0.4481, 0.5024, 0.7953], ["O", 0.4956, 0.4241, 0.4741], ["O", 0.543, 0.6188, 0.98], ["O", 0.2942, 0.3532, 0.3636]]}, "run_times": ["r²SCAN and HSE06 on the channel's crystal in our DFT code (4 atoms): 11 s on 16 vCPUs (Intel Xeon).", "melt, quench and vibrations of the glass with PET-MAD, 6 runs (100 atoms): 1,590 to 1,985 s each on 4 vCPUs (AMD EPYC).", "r²SCAN relaxation of the glass in our DFT code, 6 runs (100 atoms): 165 to 435 s each on 16 vCPUs (AMD EPYC, Intel Xeon).", "levels of the glass in our DFT code, once with HSE06 and twice with dielectric-dependent PBE0, 6 runs (100 atoms): 236 to 501 s each on 16 vCPUs (AMD EPYC).", "melt and quench of the insulator on the channel with PET-MAD, 10 runs (277 atoms): 744 to 1,832 s each on 16 vCPUs (AMD EPYC, Intel Xeon).", "r²SCAN relaxation of the stack in our DFT code, 10 runs (367 atoms): 449 to 983 s each on 16 vCPUs (AMD EPYC, Intel Xeon)."]}